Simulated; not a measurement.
{"formula": "AuPCl4", "space_group": "P2_1/c", "property": "band gap", "method": {"name": "HSE06, without phonons or spin–orbit coupling, but for the values that name the coupling", "program": "dft", "known_error": ""}, "notes": ["The change that spin–orbit coupling makes to the gap is from HSE06 made self-consistent with it.", "Coordinates of k are in the reciprocal axes of the conventional cell."], "values": {"band_gap_eV": 2.99, "gap_type": "indirect", "valence_top_at": "zone-boundary point k = (0.5, 0, 0)", "conduction_bottom_at": "Γ", "least_direct_gap_eV": 3.06, "least_direct_gap_at": "zone-boundary point k = (0.5, 0, 0)", "band_gap_with_spin_orbit_eV": 2.85, "least_direct_gap_with_spin_orbit_eV": 2.92}, "structure": {"cell": {"a": 7.231, "b": 14.439, "c": 5.997, "beta": 96.12}, "sites": [["Au", "4e", 0.0437, 0.2355, 0.0247], ["P", "4e", 0.2606, 0.1281, 0.031], ["Cl", "4e", 0.1772, 0.65, 0.9797], ["Cl", "4e", 0.1976, 0.0139, 0.8467], ["Cl", "4e", 0.3457, 0.0765, 0.3363], ["Cl", "4e", 0.4966, 0.1718, 0.9159]], "relaxed_in": "r²SCAN+rVV10", "starting_structure": "a measured one from the Crystallography Open Database"}, "ground_state": {"method": "r²SCAN+rVV10", "program": "dft", "energy_above_hull_meV_per_atom": 0, "band_gap_eV": 2.38, "band_gap_with_spin_orbit_eV": 2.25, "magnetic_order": "none"}, "run_times": {"this_property": ["HSE06 single point with band energies (24 atoms, 16 k-points, bands at 7 k-points): 62 s on 32 vCPUs (Intel Xeon).", "HSE06 single point with band energies (24 atoms, 6 k-points, bands at 1 k-point): 10 s on 16 vCPUs (AMD EPYC).", "HSE06+SOC single point with band energies (24 atoms, 6 k-points, bands at 1 k-point): 1.9 min on 32 vCPUs (Intel Xeon).", "Together these used 97 vCPU-minutes."]}}